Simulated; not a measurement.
{"formula": "Sr2GeSe4", "space_group": "Ama2", "property": "point defect", "of": {"defect": "Li on Sr's site", "site": ["Sr", "4b", 0.25, 0.1921, 0.4456]}, "method": {"name": "r²SCAN+rVV10 supercell at one k-point, searched from several starting structures in PBEsol, corrected for its size, and set against HSE06's band edges", "program": "VASP 6.6.1, with our DFT code for the band edges and the permittivity, and pydefect 0.10.1 for the correction", "known_error": "Twenty-four acceptors' levels were 0.26 eV from measured ones on average, and mostly too deep, and localised holes were up to 0.8 eV too deep; formation energies were 0.5 eV off for Schottky and Frenkel pairs, nearly all in halides, and a like calculation of neutral oxygen vacancies was 0.8 eV off."}, "notes": ["Charges from +1 to −1 were calculated, in a supercell of 56 atoms whose images lie 12.7 Å apart. There, at one mean-value k-point, away from Γ, VASP relaxed eleven defect structures with PBEsol, and then, with r²SCAN+rVV10, the best at each charge that the defect held. A relaxation stops, often at its first step in the second functional, once it is predicted to gain under 4 meV more in the first or 8 meV in the second, and that gain is counted. One that runs out of steps may have up to 50 meV left. The size correction (after Kumagai and Oba) uses a static permittivity of 10.8 to 11.2 by axis. Of two sites it is on the one that is lowest at a charge of −1, by 0.09 eV in PBEsol. Its other charges were started only there, and on another site its levels may differ.", "The remaining notes are on the crystal's structure and ground state.", "The gap in r²SCAN+rVV10 is typically 20 to 30% too narrow, by our tests."], "caution": "Some of these results are doubtful; see the notes after them.", "structure": {"cell": {"a": 10.277, "b": 10.537, "c": 7.426}, "sites": [["Sr", "4a", 0, 0, 0], ["Sr", "4b", 0.25, 0.1921, 0.4456], ["Ge", "4b", 0.25, 0.2749, 0.9635], ["Se", "4b", 0.25, 0.0763, 0.8119], ["Se", "4b", 0.25, 0.4312, 0.7342], ["Se", "8c", 0.0605, 0.2828, 0.1435]], "relaxed_in": "r²SCAN+rVV10", "starting_structure": "a measured one from the Crystallography Open Database"}, "values": {"host_band_gap_eV": 2.7, "stable_charges": [0, -1], "further_charges_may_be_stable": true, "transition_levels": [{"charges": "0/-1", "above_valence_band_eV": 0.63, "below_conduction_band_eV": 2.07, "kind": "hole localised at the defect"}], "formation_energy_with_fermi_level_at_valence_band_top_eV": {"+1": 1.14, "0": 0.96, "-1": 1.59}, "formation_energy_with_fermi_level_in_mid_gap_eV": 0.24, "growth_for_these_energies": {"favours_the_defect": "most", "chemical_potentials_from_elements_at_0_K_eV": {"Li": -2.29, "Sr": -4.73}, "in_equilibrium_with": ["solid Sr₂GeSe₅ (structure by analogy)", "solid GeSe₂ from the Materials Project", "solid Li₂SrGeSe₄ from Alexandria"]}, "unpaired_electrons": {"0": 1, "-1": 0}, "capture_of_a_carrier": {"charge_before": 0, "captures": "electron", "zero_phonon_line_eV": 2.07, "relaxation_energy_eV": 0.54, "mean_phonon_energy_meV": 19, "huang_rhys_factor": 28.2, "classical_barrier_to_nonradiative_capture_eV": 1.09, "emission_peak_if_radiative_eV": 1.53, "emission_width_at_300_K_eV": 0.4}}, "ground_state": {"method": "r²SCAN+rVV10", "program": "our DFT code", "energy_above_hull_meV_per_atom": 0, "magnetic_order": "none"}, "notes_on_the_results": {"notes": ["Aligned by the mean electrostatic potential, HSE06's valence-band top lies 0.32 eV below r²SCAN+rVV10's, and its conduction-band bottom 0.25 eV above r²SCAN+rVV10's, whose gap is 2.12 eV with the supercell's settings. Unless it is said below, a deep level stays put while those edges move, so its depth changes by that edge's shift.", "At the level (0/−1) the hole is localised on a single Se (one with 1 Ge and 3 Sr neighbours). Its energy is taken from the orbital that it empties, in the distorted cell with that orbital filled, since r²SCAN would spread it out, and moves with the valence-band top from r²SCAN to HSE06. It isn't known whether the defect can turn positive, since no starting structure put a second hole into the first one's distortion.", "At a charge of −1, it has 4 Se at 2.69 to 2.76 Å, where Sr had 7 Se at 2.98 to 3.52 Å (of which 3 Se are now 4.23 to 4.72 Å away), and lies 1.2 Å off the site. At a charge of 0 the defect has the localised hole. 60% of its orbital is on one Se, with 18% in all on two more Se nearby. The first Se's bond to Ge, of 2.35 Å, lengthens by 0.04 Å, and its 3 bonds to Sr, of 3.14 to 3.35 Å, lengthen by between 0.11 and 0.60 Å. The Se moves 0.40 Å relative to those neighbours.", "At a charge of +1 it or the atoms near it can rearrange, but the best such structure that was found misses being stable by 0.18 eV where it comes nearest: it has 5 Se at 2.58 to 2.96 Å and 1 Ge at 3.06 Å, where Sr had 7 Se at 2.98 to 3.52 Å (of which 2 Se are now 4.07 to 4.13 Å away), and lies 0.7 Å off the site, and one Se atom has moved 1.0 Å towards the defect's site, and two Se have formed a bond of 2.52 Å.", "At a charge of 0 the defect can capture an electron from the conduction-band bottom, which frees 2.07 eV. The atoms then move, by 6.7 amu^½ Å in mass-weighted distance, and give 0.54 eV to phonons, so the emission peaks at 1.53 eV. Of that relaxation, 0.16 eV is the correction for the cell's size, mostly for the ions' polarisation beyond it. The motion and its forces are only those within the cell. By the forces that set off that motion, the phonons' mean energy is 19 meV, and so the Huang–Rhys factor is 28. That makes the band 0.24 eV wide at half its height in the cold, and 0.40 eV at 300 K. The two states' parabolas cross 1.1 eV up, which is the classical barrier to capture without light. Any error in HSE06's gap passes into these energies. Stiff modes rule the phonons' mean energy, so the Huang–Rhys factor is a lower bound. In our tests in GaN, this method's emission peaks were 0.15 to 0.9 eV too low.", "With the Fermi level less than 1.11 eV below the conduction-band bottom its energy is below zero, so it would form until it had pushed the Fermi level back.", "Only the nearest neighbours are listed, so longer bonds may be left out. HSE06 often makes so wide a gap too narrow, by a few tenths of an eV or, in the widest, by over 2 eV, so levels may lie further from one edge or both than is given, and one just inside the true gap may be missed. The edges' error also passes into the formation energies of charged states, and of those with a shallow or localised carrier."]}, "run_times": {"this_property": ["Our DFT code, r²SCAN single point, 2 runs (14 atoms): 21 s (32 k-points) and 46 s (96 k-points) on 4 vCPUs (Intel Xeon Platinum 8488C).", "Our DFT code, r²SCAN single point with band energies (14 atoms, 32 k-points, bands at 54 k-points): 19 s on 16 vCPUs (AMD EPYC).", "Our DFT code, r²SCAN single point with band energies, 2 runs (14 atoms): 19 s (32 k-points, bands at 8 k-points) and 31 s (63 k-points, bands at 4 k-points) on 4 vCPUs (AMD EPYC).", "Our DFT code, HSE06 single point with band energies (14 atoms, 32 k-points, bands at 1 k-point): 2.8 min on 16 vCPUs (AMD EPYC).", "Our DFT code, r²SCAN DFPT Γ-point phonons, permittivity and Born charges with their ground state (14 atoms, 48 k-points, further k-points of its own for the field's response): 1.7 min on 16 vCPUs (AMD EPYC).", "pydefect, finite-size charge corrections, 26 runs: 2 to 4 s each on 4 vCPUs, summing to 71 s.", "Its runs, timed or not, include those on the perfect crystal, and any on an element, but not those behind its hull of competing phases."]}}